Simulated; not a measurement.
{"what": "Decomposition of NbH3Cp2 in the gas", "formula": "NbC10H13", "abbreviations": {"Cp": "cyclopentadienyl, C5H5"}, "about": "The first step by which one uncharged molecule falls into two, in the gas, which competes with atomic layer deposition. Routes of several steps, chains of radicals, reactions between molecules and those on surfaces weren't searched, and any of them can be far faster. The molecule is a precursor, a co-reactant or a possible by-product of a cycle that deposits a conductor, and may never have been made. Formulas show which atoms are joined, and no multiple bonds.", "method": {"program": "The DFT code, in Gaussian basis sets, with all electrons and scalar relativity (X2C), but for the values that are marked as in plane waves.", "search": "The learned potential OrbMol-v2 searched each species' shapes, conformers and spins. It also ranked the breaking of every bond outside a ring, and the usual eliminations, in which an atom or group moves through a ring of up to six to another that then leaves. It sought the saddles of up to six with low products. DFT followed the loss of each ligand from a metal, and what the potential found likeliest of the rest. Retro-ene steps, those that break two bonds of a ring, and most within one alkyl group weren't searched.", "structures": "The lowest few forms of each low spin, and the saddles, were relaxed in PBE0-D3(BJ), which also gave the harmonic vibrations. That used x2c-TZVPPall on C and H, and the energies' basis on other atoms.", "energies": "Single points on those structures, each with a search for lower electronic states, in x2c-TZVPPall (quadruple zeta from K on) with added diffuse functions, and with no counterpoise correction. Open shells are unrestricted, and so is a singlet where that lowers it. Each species has the spin that is lowest in ωB97M-V, which is the main method, and a saddle has the molecule's. ωB97M(2) is a double hybrid, which can fail badly for a partly filled d shell.", "CCSD(T)": "On restricted Hartree–Fock orbitals, in x2c-TZVPPall, plus MP2's change on going to x2c-QZVPPall with added diffuse functions. Hf to Hg instead have cc-pwCVTZ-PP and cc-pwCVQZ-PP, with core potentials. The valence is correlated, with any shells just under it. It isn't extrapolated to a complete basis.", "plane_waves": "Four functionals that are used on metals' surfaces are shown for comparison, and enter no rate. They are PAW single points on the same structures and spins, with 10 Å or more between periodic images, and cutoffs centred on 510 or 570 eV. RPBE has no dispersion, and optB88-vdW is close kin to rev-vdW-DF2, so their agreement shows little.", "thermal_terms": "An ideal gas of rigid rotors with unscaled harmonic vibrations, in one conformer. The entropy of modes under about 100 cm⁻¹ is damped by Grimme's formula. All the methods share these terms, and the spin–orbit shift.", "charges_and_bond_orders": "Intrinsic charges come from the DFT code's own form of intrinsic atomic orbitals, and bond orders are Wiberg–Mayer indices in similar orbitals.", "rates": "A channel with a saddle has transition-state theory's rate, with no tunnelling. One without is a rough ceiling, as no path was calculated: the equilibrium constant, times the rate at which its products would rejoin at every collision of hard spheres 5 Å across. That ceiling and kT/h cap every channel. A barrier to rejoining, a change of spin or the need to line up can make the real rate lower by powers of ten. Each is then slowed to 100 Pa of N2 by Lindemann and Hinshelwood's formula, with strong collisions and harmonic states. They're forward rates alone, and an error of 10 kJ/mol changes one 8-fold at 300 °C. The shared entropies' error can be tenfold too, and isn't in the spread."}, "check_against_measurements": "On 16 measured enthalpies of reductive elimination (of H2, CH4, SiH4 or a halogen, mostly from groups 13 and 14), ωB97M-V is off by a mean of 11 kJ/mol (3.7%), and passes the marks that were set beforehand. On 30 measured transition metals' bond enthalpies (nearly all to F, Cl or methyl, and none of them to Zr or Hf), ωB97M-V is off by a mean of 18 kJ/mol (4.8%), and passes the marks that were set beforehand. Those had too few cases like this molecule's fastest channel to check it. Against 5 measured rates of silanes' and aluminium alkyls' eliminations at high pressure, the rates were off by a mean factor of 18.1 in ωB97M-V, 19.8 in PBE0-D3(BJ) and 86.0 in r²SCAN-D4. As free-energy barriers, in ωB97M-V, 8 differences between them of over 0.2 eV (0.68 on average) were 29% off, and 100% had the right sign. So ωB97M-V missed our pass mark (tenfold, with differences under 50% off and 85% right in sign). No transition metal's rate was checked, nor the slowing at low pressure.", "searched": {"starts_of_the_molecule": 36, "channels_ranked_by_the_learned_potential": 9, "saddles_sought": 2, "saddles_that_it_found": 1}, "doubts": ["Some of these results are doubtful; see the notes after them."], "channels": [{"reaction": "NbH3Cp2 → NbHCp2 + H2", "how": "an elimination", "products_less_the_molecule": {"enthalpy_at_298_K_kJ_per_mol": {"ωB97M-V": 83.9, "PBE0-D3(BJ)": 90.3, "r²SCAN-D4": 89.9, "ωB97M(2)": 99.1, "CCSD(T)": 99.0}, "agreement": "They agree on its sign, and span 15 kJ/mol, or 18% of ωB97M-V's.", "the_same_in_plane_waves": {"rev-vdW-DF2": 101.7, "r²SCAN+rVV10": 90.4, "optB88-vdW": 95.3, "RPBE": 66.5}, "spin–orbit_shift_within_those_kJ_per_mol (self-consistent two-component PBE0's)": -0.1, "PBE0-D3(BJ)_entropy_at_298_K_and_1_bar_J_per_mol_K": 143}, "spin": "Reaching the products' lowest spins needs a change of spin, whose crossing wasn't calculated.", "saddle": "The learned potential found a saddle, but neither PBE0-D3(BJ) nor ωB97M-V gave one from it that joins these. It's counted at its ceiling, as such a step's reverse often has no barrier.", "ceiling_on_the_forward_rate_at_300_°C": {"log10_per_s_in_100_Pa_of_N2": {"ωB97M-V": 6.6, "PBE0-D3(BJ)": 6.5, "r²SCAN-D4": 6.5, "ωB97M(2)": 6.4, "CCSD(T)": 6.4}, "in_ωB97M-V": {"at_high_pressure": {"log10_per_s": 10.3, "Arrhenius_energy_kJ_per_mol": 83, "log10_of_the_prefactor_per_s": 17.9}, "log10_of_the_share_of_10_Pa_of_this_reactant_that_this_step_alone_would_split_at_equilibrium": 0.0}}}, {"reaction": "NbH3Cp2 → NbH2Cp2 + H", "how": "a ligand leaves the metal", "products_less_the_molecule": {"enthalpy_at_298_K_kJ_per_mol": {"ωB97M-V": 249.3, "PBE0-D3(BJ)": 246.2, "r²SCAN-D4": 251.2, "ωB97M(2)": 259.3, "CCSD(T)": 260.7}, "agreement": "They agree on its sign, and span 14 kJ/mol, or 6% of ωB97M-V's.", "the_same_in_plane_waves": {"rev-vdW-DF2": 266.6, "r²SCAN+rVV10": 250.9, "optB88-vdW": 261.2, "RPBE": 235.7}, "PBE0-D3(BJ)_entropy_at_298_K_and_1_bar_J_per_mol_K": 123}, "ceiling_on_the_forward_rate_at_300_°C": {"log10_per_s_in_100_Pa_of_N2": {"ωB97M-V": -5.7, "PBE0-D3(BJ)": -5.4, "r²SCAN-D4": -5.9, "ωB97M(2)": -6.6, "CCSD(T)": -6.7}, "in_ωB97M-V": {"at_high_pressure": {"log10_per_s": -5.7, "Arrhenius_energy_kJ_per_mol": 250, "log10_of_the_prefactor_per_s": 17.1}, "log10_of_the_share_of_10_Pa_of_this_reactant_that_this_step_alone_would_split_at_equilibrium": -6.1}}}, {"reaction": "NbH3Cp2 → NbH3Cp + Cp", "how": "a ligand leaves the metal", "products_less_the_molecule": {"enthalpy_at_298_K_kJ_per_mol": {"ωB97M-V": 461.8, "PBE0-D3(BJ)": 464.0, "r²SCAN-D4": 449.1, "ωB97M(2)": 496.5, "CCSD(T)": 485.0}, "agreement": "They agree on its sign, and span 47 kJ/mol, or 10% of ωB97M-V's.", "the_same_in_plane_waves": {"rev-vdW-DF2": 460.6, "r²SCAN+rVV10": 455.2, "optB88-vdW": 446.2, "RPBE": 385.2}, "spin–orbit_shift_within_those_kJ_per_mol (self-consistent two-component PBE0's)": -0.2, "PBE0-D3(BJ)_entropy_at_298_K_and_1_bar_J_per_mol_K": 237}, "ceiling_on_the_forward_rate_at_300_°C": {"log10_per_s_in_100_Pa_of_N2": {"ωB97M-V": -19.8, "PBE0-D3(BJ)": -20.0, "r²SCAN-D4": -18.7, "ωB97M(2)": -23.0, "CCSD(T)": -21.9}, "in_ωB97M-V": {"at_high_pressure": {"log10_per_s": -19.8, "Arrhenius_energy_kJ_per_mol": 462, "log10_of_the_prefactor_per_s": 22.3}, "log10_of_the_share_of_10_Pa_of_this_reactant_that_this_step_alone_would_split_at_equilibrium": -12.8}}}, {"reaction": "NbH3Cp2 → NbH2(cyclo[CCHCHCHCH])Cp + H2", "how": "an elimination", "products_less_the_molecule": {"enthalpy_at_298_K_kJ_per_mol": {"ωB97M-V": 264.7, "PBE0-D3(BJ)": 269.1, "r²SCAN-D4": 251.5, "ωB97M(2)": 256.6, "CCSD(T)": 246.7}, "agreement": "They agree on its sign, and span 22 kJ/mol, or 8% of ωB97M-V's.", "the_same_in_plane_waves": {"rev-vdW-DF2": 235.2, "r²SCAN+rVV10": 251.6, "optB88-vdW": 231.3, "RPBE": 216.3}, "PBE0-D3(BJ)_entropy_at_298_K_and_1_bar_J_per_mol_K": 139}, "saddle": "In 48 tries the learned potential found no saddle that joins these, which doesn't show that there is none. It has no rate."}], "these_channels_together": {"conditions": "10 Pa of the vapour in 100 Pa of N2. In ωB97M-V at 300 °C the fastest is NbH3Cp2 → NbHCp2 + H2, which has only a ceiling. It's for single molecules, with no oligomer counted.", "fastest_of_them_at_300_°C": "the same in every method", "log10_of_the_ceiling_on_the_forward_rate_per_s": {"100 °C": {"ωB97M-V": 4.8, "PBE0-D3(BJ)": 4.4, "r²SCAN-D4": 4.5, "ωB97M(2)": 3.7, "CCSD(T)": 3.8}, "200 °C": {"ωB97M-V": 6.1, "PBE0-D3(BJ)": 5.9, "r²SCAN-D4": 5.9, "ωB97M(2)": 5.7, "CCSD(T)": 5.7}, "300 °C": {"ωB97M-V": 6.6, "PBE0-D3(BJ)": 6.5, "r²SCAN-D4": 6.5, "ωB97M(2)": 6.4, "CCSD(T)": 6.4}, "400 °C": {"ωB97M-V": 6.7, "PBE0-D3(BJ)": 6.7, "r²SCAN-D4": 6.7, "ωB97M(2)": 6.7, "CCSD(T)": 6.7}}, "spread_across_methods_in_powers_of_ten": {"100 °C": 1.1, "200 °C": 0.5, "300 °C": 0.2, "400 °C": 0.1}, "°C_at_which_the_ceiling_on_the_forward_rate_reaches_0.01_per_s": {"ωB97M-V": "under 25", "PBE0-D3(BJ)": "under 25", "r²SCAN-D4": "under 25", "ωB97M(2)": "under 25", "CCSD(T)": "under 25"}, "°C_at_which_NbH3Cp2 → NbHCp2 + H2_alone_would_split_1%_of_10_Pa_of_its_reactant_at_equilibrium": {"ωB97M-V": "under 25", "PBE0-D3(BJ)": 30, "r²SCAN-D4": 30, "ωB97M(2)": 60, "CCSD(T)": 60}}, "species": [{"species": "NbH3Cp2", "spin_in_ωB97M-V": "singlet", "in_PBE0-D3(BJ)": {"ligands": [{"ligand": "Cp", "count": 2, "distances_Å": {"Nb–C": [2.378, 2.378, 2.379, 2.392, 2.392]}, "summed_bond_order": 1.44, "intrinsic_charge_e": -0.18}, {"ligand": "H", "count": 1, "distances_Å": {"Nb–H": [1.745]}, "summed_bond_order": 0.72, "intrinsic_charge_e": -0.12}, {"ligand": "H", "count": 2, "distances_Å": {"Nb–H": [1.73]}, "summed_bond_order": 0.77, "intrinsic_charge_e": -0.11}], "centre's_charge_e": {"intrinsic": 0.72, "Bader": 1.69}, "dipole_moment_D": 2.32, "highest_filled_level_eV": -6.51, "orbital_gap_eV": 6.23, "zero_point_energy_kJ_per_mol": 506.1, "entropy_at_298_K_J_per_mol_K": 394, "atoms_Å": "Nb 0.000 0.000 0.000; C 0.527 0.708 2.224; H 1.312 0.242 2.794; C 0.673 1.827 1.366; H 1.592 2.348 1.158; C -0.604 2.155 0.845; H -0.827 2.977 0.186; C -1.529 1.219 1.353; H -2.586 1.193 1.136; C -0.830 0.325 2.205; H -1.262 -0.500 2.750; C -1.796 -1.212 -0.981; H -2.813 -0.878 -0.850; C -1.096 -2.107 -0.130; H -1.488 -2.571 0.762; C 0.199 -2.291 -0.657; H 0.966 -2.929 -0.252; C 0.309 -1.495 -1.824; H 1.180 -1.409 -2.451; C -0.933 -0.844 -2.034; H -1.175 -0.193 -2.857; H 1.512 0.511 -0.705; H 1.480 -0.700 0.561; H -0.006 1.198 -1.248"}}, {"species": "NbH2Cp2", "spin_in_ωB97M-V": "doublet", "spins_relaxed_in_DFT": ["doublet"], "in_PBE0-D3(BJ)": {"ligands": [{"ligand": "Cp", "count": 2, "distances_Å": {"Nb–C": [2.366, 2.38, 2.38, 2.397, 2.397]}, "summed_bond_order": 1.45, "intrinsic_charge_e": -0.23}, {"ligand": "H", "count": 2, "distances_Å": {"Nb–H": [1.751]}, "summed_bond_order": 0.78, "intrinsic_charge_e": -0.18}], "centre's_charge_e": {"intrinsic": 0.83, "Bader": 1.65}, "atoms_Å": "Nb 0.000 0.000 0.000; C -0.188 1.309 -1.962; H -0.449 0.844 -2.899; C -1.099 1.848 -1.019; H -2.174 1.862 -1.107; C -0.346 2.372 0.058; H -0.747 2.850 0.935; C 1.024 2.156 -0.217; H 1.847 2.443 0.415; C 1.126 1.500 -1.465; H 2.041 1.202 -1.952; C 0.523 -2.228 0.716; H 1.292 -2.406 1.448; C 0.707 -2.167 -0.685; H 1.642 -2.296 -1.207; C -0.555 -1.913 -1.276; H -0.752 -1.821 -2.333; C -1.518 -1.817 -0.240; H -2.573 -1.633 -0.365; C -0.848 -2.012 0.990; H -1.303 -1.998 1.966; H -0.687 0.410 1.558; H 1.311 0.097 1.158"}}, {"species": "H", "spin_in_ωB97M-V": "doublet"}, {"species": "NbH3Cp", "spin_in_ωB97M-V": "doublet", "spins_relaxed_in_DFT": ["doublet"], "in_PBE0-D3(BJ)": {"ligands": [{"ligand": "Cp", "count": 1, "distances_Å": {"Nb–C": [2.299, 2.338, 2.338, 2.446, 2.446]}, "summed_bond_order": 1.66, "intrinsic_charge_e": -0.16}, {"ligand": "H", "count": 2, "distances_Å": {"Nb–H": [1.739]}, "summed_bond_order": 0.88, "intrinsic_charge_e": -0.18}, {"ligand": "H", "count": 1, "distances_Å": {"Nb–H": [1.844]}, "summed_bond_order": 0.76, "intrinsic_charge_e": -0.39}], "centre's_charge_e": {"intrinsic": 0.91, "Bader": 1.73}, "atoms_Å": "Nb 0.000 0.000 0.000; C -1.154 -0.798 -1.870; H -0.707 -0.682 -2.846; C -1.055 -1.945 -1.043; H -0.510 -2.843 -1.277; C -1.761 -1.691 0.143; H -1.854 -2.360 0.982; C -2.305 -0.385 0.064; H -2.894 0.102 0.826; C -1.955 0.160 -1.198; H -2.226 1.138 -1.569; H 1.123 -1.280 -0.354; H 0.019 -0.882 1.499; H 0.834 1.638 0.148"}}, {"species": "Cp", "spin_in_ωB97M-V": "doublet", "in_PBE0-D3(BJ)": {"bond_lengths_Å": {"C–H": [1.08], "C–C": [1.36, 1.37, 1.42, 1.44, 1.47]}, "atoms_Å": "C 0.000 0.000 0.000; H 0.212 0.166 -1.048; C 0.111 0.969 1.029; H 0.420 1.994 0.902; C -0.247 0.355 2.200; H -0.275 0.806 3.182; C -0.596 -1.044 1.906; H -0.916 -1.769 2.640; C -0.442 -1.245 0.572; H -0.614 -2.160 0.027"}}, {"species": "NbHCp2", "spin_in_ωB97M-V": "triplet", "spins_relaxed_in_DFT": ["singlet", "triplet"], "other_low_spins'_electronic_energies_over_it_kJ_per_mol": {"broken-symmetry singlet": {"ωB97M-V": 25.1, "PBE0-D3(BJ)": 23.1, "r²SCAN-D4": 18.3, "ωB97M(2)": 25.3}}, "in_PBE0-D3(BJ)": {"ligands": [{"ligand": "Cp", "count": 2, "distances_Å": {"Nb–C": [2.371, 2.372, 2.397, 2.397, 2.402]}, "summed_bond_order": 1.43, "intrinsic_charge_e": -0.31}, {"ligand": "H", "count": 1, "distances_Å": {"Nb–H": [1.771]}, "summed_bond_order": 0.8, "intrinsic_charge_e": -0.23}], "centre's_charge_e": {"intrinsic": 0.84, "Bader": 1.47}, "atoms_Å": "Nb 0.000 0.000 0.000; C 1.382 1.479 1.294; H 2.317 1.845 0.903; C 1.209 0.295 2.049; H 1.987 -0.396 2.334; C -0.167 0.178 2.359; H -0.623 -0.615 2.931; C -0.840 1.295 1.800; H -1.896 1.501 1.873; C 0.121 2.103 1.145; H -0.072 3.027 0.624; C -0.251 -2.135 -1.060; H 0.470 -2.921 -0.896; C -0.206 -1.166 -2.090; H 0.557 -1.085 -2.846; C -1.338 -0.326 -1.962; H -1.587 0.504 -2.604; C -2.080 -0.769 -0.841; H -3.002 -0.339 -0.482; C -1.408 -1.887 -0.284; H -1.730 -2.457 0.574; H 1.435 0.376 -0.968"}}, {"species": "H2", "spin_in_ωB97M-V": "singlet", "in_PBE0-D3(BJ)": {"bond_lengths_Å": {"H–H": [0.74]}, "atoms_Å": "H 0.000 0.000 0.000; H -0.017 0.678 -0.309"}}, {"species": "NbH2(cyclo[CCHCHCHCH])Cp", "spin_in_ωB97M-V": "singlet", "spins_relaxed_in_DFT": ["singlet", "triplet"], "in_PBE0-D3(BJ)": {"ligands": [{"ligand": "Cp", "count": 1, "distances_Å": {"Nb–C": [2.385, 2.401, 2.407, 2.407, 2.408]}, "summed_bond_order": 1.31, "intrinsic_charge_e": -0.18}, {"ligand": "cyclo[CCHCHCHCH]", "count": 1, "distances_Å": {"Nb–C": [2.136, 2.287, 2.301, 2.429, 2.44]}, "summed_bond_order": 2.22, "intrinsic_charge_e": -0.48}, {"ligand": "H", "count": 1, "distances_Å": {"Nb–H": [1.736]}, "summed_bond_order": 0.76, "intrinsic_charge_e": -0.14}, {"ligand": "H", "count": 1, "distances_Å": {"Nb–H": [1.748]}, "summed_bond_order": 0.75, "intrinsic_charge_e": -0.15}], "centre's_charge_e": {"intrinsic": 0.95, "Bader": 1.81}, "atoms_Å": "Nb 0.000 0.000 0.000; C -1.510 1.246 1.402; H -1.191 2.174 1.851; C -1.380 -0.038 1.972; H -0.967 -0.267 2.940; C -1.906 -0.980 1.046; H -1.960 -2.046 1.190; C -2.386 -0.262 -0.076; H -2.820 -0.694 -0.965; C -2.133 1.107 0.136; H -2.373 1.908 -0.545; C 0.859 0.178 -1.948; C 1.980 -0.213 -1.152; H 2.456 -1.180 -1.182; C 2.287 0.819 -0.227; H 3.038 0.794 0.550; C 1.424 1.904 -0.496; H 1.428 2.846 0.035; C 0.594 1.530 -1.592; H -0.203 2.139 -1.995; H 0.931 -0.500 1.377; H 0.442 -1.686 0.128"}}], "relaxed_again_in_plane_waves": {"method": "From the same search, relaxed in rev-vdW-DF2 with the spin held, and with vibrations by finite differences. Its entropy is harmonic, at 1 bar, with softer modes raised to 50 cm⁻¹.", "species": [{"species": "NbH3Cp2", "in_rev-vdW-DF2": {"spin": "singlet", "entropy_at_298_K_J_per_mol_K": 407, "wavenumbers_cm⁻¹_(imaginary_as_negative)": "53 102 124 286 305 323 344 355 370 372 599 605 606 612 646 753 766 777 779 794 794 812 814 815 825 829 835 839 841 879 883 901 904 994 996 1003 1006 1047 1052 1054 1056 1111 1111 1247 1248 1354 1354 1362 1368 1416 1417 1423 1424 1738 1758 1766 3134 3137 3146 3148 3160 3161 3168 3168 3177 3177"}}]}, "notes_on_the_results": {"doubts": ["The fastest channel, NbH3Cp2 → NbHCp2 + H2, needs a change of spin, so its real rate may be lower by many powers of ten."]}, "run_times": ["search over shapes, conformers and spins, with the learned potential OrbMol-v2, 7 runs (2 to 24 atoms): 13 to 519 s each on 4 vCPUs (AMD EPYC, Intel Xeon).", "rev-vdW-DF2 relaxations and vibrations in plane waves, in the DFT code (24 atoms): 998 s on 16 vCPUs (AMD EPYC).", "single points in four functionals in plane waves, in the DFT code, 2 runs (24 atoms): 76 to 107 s each on 16 vCPUs (AMD EPYC).", "PBE0-D3(BJ) relaxations and vibrations, in the DFT code (24 atoms): 138 s on 16 vCPUs (AMD EPYC).", "single points in four functionals, with PBE0's charges and bond orders, in the DFT code (24 atoms): 97 s on 16 vCPUs (AMD EPYC).", "survey of the ways to fall apart, with the learned potential OrbMol-v2 (24 atoms): 153 s on 4 vCPUs (AMD EPYC).", "PBE0 single points without and with spin–orbit coupling, in the DFT code, 4 runs (22 to 24 atoms): 30 to 162 s each on 8 vCPUs (AMD EPYC).", "CCSD(T) in a triple-zeta basis, and MP2 in a quadruple-zeta one, in the DFT code, 4 runs (22 to 24 atoms): 35 to 116 s each on one H200.", "PBE0-D3(BJ) relaxations and vibrations, in the DFT code, 4 runs (14 to 23 atoms): 401 to 1,637 s each on 8 vCPUs (AMD EPYC).", "single points in four functionals, with PBE0's charges and bond orders, in the DFT code, 5 runs (14 to 23 atoms): 150 to 823 s each on 8 vCPUs (AMD EPYC).", "single points in four functionals in plane waves, in the DFT code, 7 runs (1 to 23 atoms): 44 to 322 s each on 8 vCPUs (AMD EPYC).", "PBE0-D3(BJ) relaxations and vibrations, in the DFT code, 3 runs (1 to 10 atoms): 3 to 33 s each on 4 vCPUs (AMD EPYC).", "single points in four functionals, with PBE0's charges and bond orders, in the DFT code, 3 runs (1 to 10 atoms): 4 to 36 s each on 4 vCPUs (AMD EPYC).", "PBE0 single points without and with spin–orbit coupling, in the DFT code, 4 runs (1 to 14 atoms): 2 to 121 s each on 4 vCPUs (AMD EPYC).", "CCSD(T) in a triple-zeta basis, and MP2 in a quadruple-zeta one, in the DFT code, 2 runs (1 to 2 atoms): 2 to 3 s each on 4 vCPUs (AMD EPYC).", "CCSD(T) in a triple-zeta basis, and MP2 in a quadruple-zeta one, in the DFT code (14 atoms): 686 s on 16 vCPUs (AMD EPYC).", "CCSD(T) in a triple-zeta basis, and MP2 in a quadruple-zeta one, in the DFT code (10 atoms): 84 s on 8 vCPUs (AMD EPYC).", "search for a saddle point, with the learned potential OrbMol-v2, 2 runs (24 atoms): 582 to 1,323 s each on 4 vCPUs (AMD EPYC).", "PBE0-D3(BJ) saddle search and vibrations, in the DFT code (24 atoms): 1,528 s on 16 vCPUs (AMD EPYC).", "ωB97M-V saddle search, relaxations and vibrations, in the DFT code (24 atoms): 181 s on 16 vCPUs (AMD EPYC)."]}